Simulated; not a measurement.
{"subject": "Diffusion of one W adatom on monolayer h-BN", "series": ["Adatoms on monolayer h-BN, in which the adatom changes", "W adatoms on free-standing monolayers, in which the monolayer changes"], "substrate": "The cell has B₂₅N₂₅ and one adatom, in 12.50 × 12.50 Å at 60°, and is 15.5 Å high. The sheet is free-standing, with no atom held, and its unstrained r²SCAN+rVV10 lattice constant is 2.499 Å. The clean slab was relaxed in each semilocal method, also from one random shake, which found nothing lower by over 0.02 eV.", "method": {"r²SCAN+rVV10": "Plane-wave PAW in the DFT code, with a cutoff of 510 eV (the middle of a smooth one), 2 × 2 k-points centred on Γ, Gaussian smearing of 0.01 eV extrapolated to zero, and a dipole correction. Spin is collinear, with a free moment. Each site and saddle is converged to 0.03 eV/Å on DFT's own forces, and each saddle's DFT curvature along its path is negative or nearly zero, unless a doubt says otherwise. Forces had an SCF tolerance of 1e-6 eV an atom, which is looser than the default. Each energy had the default, and the program's search for lower electronic states.", "rev-vdW-DF2": "Converged in the same way at its own lattice constant (+0.4%), with a cutoff of 510 eV. r²SCAN+rVV10's points didn't give its barriers, so it had a search of its own, from those paths.", "PBEsol": "Converged in the same way at its own lattice constant (+0.2%), with a cutoff of 510 eV. r²SCAN+rVV10's points didn't give its barriers, so it had a search of its own, from those paths.", "HSE06+D3(BJ)": "Single points on r²SCAN+rVV10's structures, at 510 eV, with the search for lower electronic states. D3 has its published weights, under which its coefficients can jump along a path, so the barriers are HSE06's without it. Only each route's highest saddle was repeated.", "search": "The learned potential PET-MAD-S v1.6.0 and then PET-OMat-S v1.0.0, corrected to this case's 118 r²SCAN+rVV10 points, proposed the structures. From 6 unlike places it found 5 sites and traced 6 paths between sites. Exchange with the surface's atoms isn't covered. Every energy here is DFT's, but which sites a saddle joins, and the stability of each point in other directions, rest on that corrected potential.", "left_out": "The energies have no zero-point or thermal part, and no spin–orbit coupling. The cell is neutral, and the surface has no defects but those named."}, "known_errors": ["Against 87 measured barriers on flat faces, mostly of metals, r²SCAN+rVV10's median error is 26% (0.08 eV), more often too high than too low, which misses our mark of 20%. Between cases that share an adatom or a substrate and differ by over 0.1 eV, it has the right order in 169 of 186 pairs, with a mean error of 47% of the mean difference. The measurements have errors too, and those of different laboratories sometimes differ severalfold. Only 9 of them aren't on metals (Ge(001), Si(001), TiO2(110), graphene), and there the median error is 31% (0.09 eV), or 26% in PBEsol.", "Against 26 measured adsorption energies of metal atoms, nearly all on metals, r²SCAN+rVV10's median error is 26% (0.53 eV; always guessing the measured median gives 15%), and it binds too strongly in 21. That misses our mark of 10%.", "A harder search from other starts, begun on another potential, was made for 10 random cases of this sort. It changed 1 of 8 barriers by over 0.03 eV (+0.03 eV), and 1 more had a value in only one of the searches. Rearranged structures are only met by chance, and it met one over 0.1 eV below the usual search's lowest in none of those cases. In one its lowest site was 0.4 eV (15%) higher.", "In 5 random cases on sheets, a wider cell changed barriers by a mean of 0.01 eV (2% of their mean size) and at most 0.02 eV, and adsorption energies by a mean of 0.03 eV (1% of their mean size) and at most 0.08 eV. In 1 case the larger cell gave no barrier."], "meanings": "An adsorption energy is from the clean slab and the free atom, and is negative where the atom binds. A barrier for hopping is the highest saddle on the lowest route that was found from the adatom's lowest site to a copy of it, less that site's energy. A structure counts as rearranged, and not as a site, if an atom of the slab has left its place, or if the adatom lies over 2 Å below where it would touch the slab from above (by covalent radii).", "doubts": ["Some of these results are doubtful; see the notes after them."], "energies_eV": {"barrier for hopping, in the easiest direction": {"r²SCAN+rVV10": 0.015, "rev-vdW-DF2": 0.008, "PBEsol": 0.036, "HSE06": 0.005}, "adsorption energy": {"r²SCAN+rVV10": -0.339, "rev-vdW-DF2": -0.353, "PBEsol": -0.321, "HSE06+D3(BJ)": -0.442}}, "agreement_between_methods": ["The barrier for hopping spans 0.031 eV among these 4 methods, or 194% of their mean size.", "The adsorption energy spans 0.121 eV among these 4 methods, or 33% of their mean size.", "They agree on the sign of each energy that more than one of them gives."], "rates_per_second": {"about": "At 25, 100, 250 and 400 °C, for crossing one copy of that saddle from the site that its barrier counts from, by transition-state theory with no tunnelling or recrossing. The prefactors haven't been checked against measurements, and an error of 0.1 eV in a barrier changes a rate 49-fold at 25 °C and 5.6-fold at 400 °C.", "hopping, in the easiest direction": {"prefactor": "6.2e12, 7.8e12, 1.1e13, 1.4e13 (assumed to be kT/h, so these rates may be tenfold off or more)", "note": "The barrier is under 3 kT from 25 °C in r²SCAN+rVV10, rev-vdW-DF2, PBEsol and HSE06. The motion is then no longer by separate hops, and the rate is only a scale.", "r²SCAN+rVV10": "3.5e12, 4.9e12, 7.8e12, 1.1e13", "rev-vdW-DF2": "4.6e12, 6.1e12, 9.1e12, 1.2e13", "PBEsol": "1.5e12, 2.5e12, 4.9e12, 7.5e12", "HSE06": "5.1e12, 6.7e12, 9.8e12, 1.3e13", "fastest_over_slowest": "3.3, 2.6, 2, 1.7"}}, "routes_in_r²SCAN+rVV10": {"barrier for hopping, in the easiest direction": "Routes of this height span the whole plane. On the corrected potential one of them has 5 moves, of 0.4, 0.7, 0.6, 0.7 and 0.4 Å, and advances by (-1.2, -2.2) Å."}, "sites_and_saddles_in_r²SCAN+rVV10": {"lowest site": {"place": "the site above N", "nearest_neighbours_A": "1 N at 2.72, 1 B at 3.07, 1 B at 3.08, 1 B at 3.10", "height_over_the_clean_slab's_outermost_atom_A": 2.74, "most_displaced_atom_of_the_slab": "B, by 0.02 Å", "adatom's_Bader_charge_e": 0.08, "adatom's_Hirshfeld_moment_muB": 5.56, "cell's_moment_muB": 6.0, "highest_filled_and_lowest_empty_level_at_the_sampled_k_points_from_the_vacuum_eV": {"r²SCAN+rVV10": [-3.95, -2.04], "HSE06+D3(BJ)": [-4.42, -2.29]}, "atoms_around_the_adatom_A": "W 0.00 0.00 0.00; N 0.02 -0.02 -2.72; B 0.02 1.43 -2.72; B -1.23 -0.75 -2.72; B 1.28 -0.75 -2.72; N -1.23 2.14 -2.74; N -2.48 -0.02 -2.74; N 1.27 2.14 -2.74; N -1.23 -2.19 -2.74; N 2.52 -0.02 -2.74; N 1.27 -2.19 -2.74; B -2.48 1.42 -2.74; B 2.52 1.42 -2.74; B 0.02 -2.91 -2.74"}, "saddle of the hop": {"energy_over_the_lowest_site_eV": 0.015, "place": "0.3 Å from the site above B", "nearest_neighbours_A": "1 B at 2.80, 1 N at 3.09, 1 N at 3.12", "height_over_the_clean_slab's_outermost_atom_A": 2.81, "most_displaced_atom_of_the_slab": "B, by 0.04 Å", "adatom's_Bader_charge_e": 0.08, "adatom's_Hirshfeld_moment_muB": 5.59, "cell's_moment_muB": 6.0, "highest_filled_and_lowest_empty_level_at_the_sampled_k_points_from_the_vacuum_eV": {"r²SCAN+rVV10": [-4.24, -1.99], "HSE06+D3(BJ)": [-4.76, -2.24]}, "adatom's_rough_share_of_the_motion_along_the_path": 0.96, "atoms_around_the_adatom_A": "W 0.00 0.00 0.00; B -0.30 0.14 -2.78; N 0.95 0.87 -2.81; N -0.30 -1.30 -2.81; N -1.55 0.87 -2.81; B 2.20 0.14 -2.82; B 0.95 -2.03 -2.82; B 0.95 2.31 -2.81; B -1.55 -2.02 -2.81; N 2.20 -1.30 -2.82; B -1.55 2.31 -2.81; B -2.80 0.14 -2.81; N -0.30 3.03 -2.81; N -2.80 -1.30 -2.81"}, "other site 1": {"energy_over_the_lowest_site_eV": 0.003, "place": "0.4 Å from a bond's middle", "nearest_neighbours_A": "1 N at 2.78, 1 B at 2.95, 1 B at 3.20, 1 B at 3.25", "height_over_the_clean_slab's_outermost_atom_A": 2.77, "most_displaced_atom_of_the_slab": "B, by 0.03 Å", "adatom's_Bader_charge_e": 0.08, "adatom's_Hirshfeld_moment_muB": 5.58, "cell's_moment_muB": 6.0, "highest_filled_and_lowest_empty_level_at_the_sampled_k_points_from_the_vacuum_eV": {"r²SCAN+rVV10": [-4.0, -2.03]}, "atoms_around_the_adatom_A": "W 0.00 0.00 0.00; N -0.35 0.13 -2.75; B 0.91 -0.60 -2.75; B -0.35 1.58 -2.76; B -1.61 -0.60 -2.76; N 2.15 0.13 -2.77; N 0.90 -2.04 -2.77; N 0.90 2.29 -2.78; N -1.60 -2.04 -2.77; B 2.15 1.57 -2.78; B -0.35 -2.76 -2.77; N -1.60 2.29 -2.78; N -2.85 0.12 -2.77"}, "other site 2": {"energy_over_the_lowest_site_eV": 0.029, "place": "0.2 Å from a hexagon's centre", "nearest_neighbours_A": "1 B at 3.08, 1 N at 3.14, 1 N at 3.16, 1 B at 3.23, 1 B at 3.25, 1 N at 3.31", "height_over_the_clean_slab's_outermost_atom_A": 2.83, "most_displaced_atom_of_the_slab": "N, by 0.02 Å", "adatom's_Bader_charge_e": 0.07, "adatom's_Hirshfeld_moment_muB": 5.62, "cell's_moment_muB": 6.0, "highest_filled_and_lowest_empty_level_at_the_sampled_k_points_from_the_vacuum_eV": {"r²SCAN+rVV10": [-4.23, -1.99]}, "atoms_around_the_adatom_A": "W 0.00 0.00 0.00; B -0.03 -1.22 -2.83; N 1.22 -0.49 -2.85; N -1.28 -0.49 -2.85; B 1.22 0.95 -2.84; B -1.28 0.95 -2.84; N -0.03 1.67 -2.85; N -0.03 -2.66 -2.83; B 2.48 -1.22 -2.84; B -2.53 -1.22 -2.84; N 2.47 1.67 -2.83; N -2.53 1.67 -2.83"}}, "in_the_other_searches": {"rev-vdW-DF2": {"lowest site": {"place": "the site above N", "nearest_neighbours_A": "1 N at 2.67, 1 B at 3.03, 2 B at 3.04", "size_of_the_adatom's_moment_muB": 5.48}, "saddle of the easiest hop": {"place": "0.2 Å from the site above B", "nearest_neighbours_A": "1 B at 2.70, 1 N at 3.02", "size_of_the_adatom's_moment_muB": 5.5}}, "PBEsol": {"lowest site": {"place": "the site above N", "nearest_neighbours_A": "1 N at 2.48, 2 B at 2.85, 1 B at 2.87", "size_of_the_adatom's_moment_muB": 5.33}, "saddle of the easiest hop": {"place": "0.5 Å from the site above B", "nearest_neighbours_A": "1 B at 2.58, 2 N at 2.88", "size_of_the_adatom's_moment_muB": 5.4}}}, "clean_surface": {"band_edges_on_a_Γ_centred_3x3_mesh_from_the_vacuum_eV": {"r²SCAN+rVV10": [-6.04, -0.84], "HSE06+D3(BJ)": [-6.57, -0.9]}, "the_same_at_the_k_points_of_the_adatom's_runs,_which_can_miss_the_edges": {"r²SCAN+rVV10": [-6.23, -0.84], "HSE06+D3(BJ)": [-6.77, -0.9]}}, "free_atom": {"moment_muB": {"r²SCAN+rVV10": 6.0, "rev-vdW-DF2": 6.0, "PBEsol": 6.0, "HSE06+D3(BJ)": 6.0}, "note": "Each is that method's lowest state, while the real atom has 4 unpaired electrons (by ASE's table)."}, "notes_on_the_results": {"doubts": ["The search in r²SCAN+rVV10 ended with a site or path that DFT hadn't converged and that might change a barrier."]}, "run_times": ["r²SCAN+rVV10 scan of a sheet's lattice constant in the DFT code (2 atoms): 7 s on 8 vCPUs (AMD EPYC).", "r²SCAN+rVV10 relaxation of a clean slab (50 atoms): 38 s on 16 vCPUs (AMD EPYC).", "search for sites and paths on the learned potential PET-MAD-S v1.6.0 (51 atoms): 100 s on 8 vCPUs (AMD EPYC).", "r²SCAN+rVV10 single points that steer the search in the DFT code, 8 runs (51 atoms): 30 to 184 s each on 16 vCPUs (AMD EPYC).", "search for sites and paths on the learned potential PET-OMat-S v1.0.0, corrected to the DFT points so far, 26 runs (51 atoms): 80 to 384 s each on 8 vCPUs (AMD EPYC).", "r²SCAN+rVV10 points that settle a minimum, and its search for lower states, in the DFT code, 9 runs (51 atoms): 72 to 344 s each on 16 vCPUs (AMD EPYC).", "r²SCAN+rVV10 points that settle a saddle, and its search for lower states, in the DFT code, 6 runs (51 atoms): 97 to 581 s each on 16 vCPUs (AMD EPYC).", "r²SCAN+rVV10 single point of a clean slab, with the search for lower states, in the DFT code (50 atoms): 35 s on 16 vCPUs (AMD EPYC).", "r²SCAN+rVV10 states of a free atom in the DFT code (1 atoms): 32 s on 8 vCPUs (AMD EPYC).", "r²SCAN+rVV10 single point of a clean slab, for its band edges, in the DFT code (50 atoms): 6 s on one H200.", "r²SCAN+rVV10 single points for the adatom's vibrations in the DFT code, 2 runs (51 atoms): 81 to 97 s each on 16 vCPUs (AMD EPYC).", "rev-vdW-DF2 scan of a sheet's lattice constant in the DFT code (2 atoms): 8 s on 8 vCPUs (AMD EPYC).", "rev-vdW-DF2 relaxation of a clean slab, 2 runs (50 atoms): 7 to 60 s each on 16 vCPUs (AMD EPYC).", "rev-vdW-DF2 single point of a clean slab, with the search for lower states, in the DFT code (50 atoms): 23 s on 16 vCPUs (AMD EPYC).", "rev-vdW-DF2 states of a free atom in the DFT code (1 atoms): 27 s on 8 vCPUs (AMD EPYC).", "rev-vdW-DF2 points that settle a minimum, and its search for lower states, in the DFT code, 9 runs (51 atoms): 69 to 182 s each on 16 vCPUs (AMD EPYC).", "rev-vdW-DF2 points that settle a saddle, and its search for lower states, in the DFT code, 9 runs (51 atoms): 57 to 238 s each on 16 vCPUs (AMD EPYC).", "rev-vdW-DF2 single points that steer the search in the DFT code, 5 runs (51 atoms): 20 to 67 s each on 16 vCPUs (AMD EPYC).", "PBEsol scan of a sheet's lattice constant in the DFT code (2 atoms): 7 s on 8 vCPUs (AMD EPYC).", "PBEsol relaxation of a clean slab, 2 runs (50 atoms): 7 to 28 s each on 16 vCPUs (AMD EPYC).", "PBEsol single point of a clean slab, with the search for lower states, in the DFT code (50 atoms): 20 s on 16 vCPUs (AMD EPYC).", "PBEsol states of a free atom in the DFT code (1 atoms): 14 s on 8 vCPUs (AMD EPYC).", "PBEsol points that settle a minimum, and its search for lower states, in the DFT code, 4 runs (51 atoms): 60 to 99 s each on 16 vCPUs (AMD EPYC).", "PBEsol points that settle a saddle, and its search for lower states, in the DFT code, 4 runs (51 atoms): 107 to 355 s each on 16 vCPUs (AMD EPYC).", "PBEsol single points that steer the search in the DFT code, 4 runs (51 atoms): 17 to 40 s each on 16 vCPUs (AMD EPYC).", "HSE06+D3(BJ) single point of a clean slab, with the search for lower states, in the DFT code (50 atoms): 27 s on one H200.", "HSE06+D3(BJ) states of a free atom in the DFT code (1 atoms): 36 s on 8 vCPUs (AMD EPYC).", "HSE06+D3(BJ) single point of a clean slab, for its band edges, in the DFT code (50 atoms): 14 s on one H200.", "HSE06+D3(BJ) single points, with the search for lower states, in the DFT code (51 atoms): 45 s on one H200."]}